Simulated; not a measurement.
{"formula": "RbYSi2O6", "space_group": "C2/c", "property": "effective masses", "method": {"name": "r²SCAN without spin–orbit coupling or phonons, as the bare bands' conductivity masses, averaged over each edge's carriers at 300 K", "program": "The DFT code and BoltzTraP2 26.3.1", "known_error": "We have no test on bands as narrow as its holes', whose masses depend strongly on the functional, and whose real carriers often hop as small polarons, while in our tests the electrons' masses of 12 semiconductors were 8% off HSE06's."}, "notes": ["A carrier's mass is the harmonic mean over directions.", "The distance to the next band is the least at one k-point, among the states within 0.1 eV of the edge.", "Coordinates of k are in the reciprocal axes of the conventional cell.", "The remaining notes are on the crystal's structure and ground state.", "The gap in r²SCAN is typically 20 to 30% too narrow, by our tests."], "values": {"electron_mass_mₑ": 0.56, "electron_masses_by_direction_mₑ": {"at 9° from the normal to the bc plane": 0.55, "along b": 0.56, "at 9° from c": 0.58}, "electron_density_of_states_mass_mₑ": 0.55, "effective_density_of_conduction_states_at_300_K_per_cm3": 1e+19, "conduction_bottom_at": "Γ", "distance_to_the_next_conduction_band_eV": 0.87, "hole_mass_mₑ": 7.0, "hole_masses_by_direction_mₑ": {"along c": 3.9, "along b": 9.3, "normal to the bc plane": 15}, "hole_density_of_states_mass_mₑ": 11, "effective_density_of_valence_states_at_300_K_per_cm3": 9.2e+20, "valence_top_at": "zone-boundary point k = (1, 0, 0)", "distance_to_the_next_valence_band_eV": 0.0}, "structure": {"cell": {"a": 10.26, "b": 9.922, "c": 5.44, "beta": 101.5}, "sites": [["Rb", "4e", 0, 0.1808, 0.25], ["Y", "4e", 0, 0.616, 0.25], ["Si", "8f", 0.2202, 0.0812, 0.7966], ["O", "8f", 0.1186, 0.4322, 0.1388], ["O", "8f", 0.1523, 0.2265, 0.7473], ["O", "8f", 0.168, 0.0084, 0.0354]], "relaxed_in": "r²SCAN", "starting_structure": "a calculated one from the Alexandria database"}, "ground_state": {"method": "r²SCAN", "program": "dft", "energy_above_hull_meV_per_atom": 22, "magnetic_order": "none"}, "notes_on_the_results": {"notes": ["The valence band comes within 0.02 eV of its top at Γ too."]}, "run_times": {"this_property": ["r²SCAN single point with band energies, 5 runs (20 atoms, 40 k-points): from 11 s (bands at 60 k-points) to 24 s (bands at 320 k-points) on 16 vCPUs, summing to 83 s.", "BoltzTraP2, band interpolation and Boltzmann transport (20 atoms, 7 bands, 579 irreducible k-points): 9 s on 4 vCPUs (AMD EPYC).", "Together these used 23 vCPU-minutes."]}}